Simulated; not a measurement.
{"formula": "Ni", "space_group": "Fm-3m", "property": "the elastic constants, and the bulk, shear and Young's moduli, in a hybrid", "method": {"name": "small strains in a hybrid, starting from the crystal as relaxed in r²SCAN0", "program": "dft", "run_in": "r²SCAN0", "in_general": "The crystal is strained slightly along each independent direction, in the hybrid that relaxed it and its own magnetic order. Each cell's atoms are relaxed on a coarse k-mesh, and r²SCAN's change of stress on a fine one corrects for that, except in a magnetic or correlated insulator, or where a strain nearly closes r²SCAN's gap. The moduli are Hill's means at 0 K. The DFT code relaxes the crystal and each strained cell's atoms, and gives the stresses. Our own scripts combine them and fit the constants."}, "caution": "Some of these results are doubtful; see the notes after them.", "values": {"bulk_modulus_in_GPa": null, "shear_modulus_in_GPa": null, "Young's_modulus_in_GPa": null}, "structure": {"cell": {"a": 3.632}, "sites": [["Ni", "4a", 0, 0, 0]], "relaxed_in": "r²SCAN0", "starting_structure": "a measured one from the Crystallography Open Database"}, "notes_on_the_results": {"notes": ["There are no reliable elastic constants in r²SCAN0. A strained cell lies 127.0 meV per atom lower than it would if its stress were linear in the strain, so the stresses give no reliable elastic constants. That can happen where a strain lets an open shell's orbitals or spins settle into another state, or where the crystal is near an instability.", "A linear fit to the stresses all the same gives, in GPa, C₁₁ = 162, C₁₂ = 121, C₄₄ = 75.8 (atoms relaxed under strains of about 2%, averaged over magnetic domains). Hill's mean of those gives a bulk modulus of 134 GPa and a shear modulus of 45.1 GPa. These numbers may be far off, and don't count as results."]}, "run_times": {"this_calculation": ["r²SCAN relaxation in a fixed cell for the elastic constants, 10 runs (2 atoms, 31×31×31 k-mesh, spin-polarised, 1 step): 35 s to 2.5 min each on 16 vCPUs, summing to 13 min.", "r²SCAN0 relaxation in a fixed cell for the elastic constants, 5 runs (2 atoms, 2,048 k-points, spin-polarised, 1 step): 8.3 to 32 min each on 16 vCPUs, summing to 95 min.", "r²SCAN single point for the elastic constants, 18 runs (2 atoms, spin-polarised): from 8 s (2,048 k-points) to 25 s (2,916 k-points) on 4 vCPUs (Intel Xeon), summing to 5.8 min.", "r²SCAN single point for the elastic constants, 10 runs (2 atoms, 31×31×31 k-mesh, spin-polarised): 15 to 92 s each on 16 vCPUs, summing to 9.8 min.", "r²SCAN0 single point for the elastic constants, 4 runs (2 atoms, 2,916 k-points, spin-polarised): 28 min to 2.0 h each on 16 vCPUs, summing to 3.6 h.", "Together these used 90 vCPU-hours."]}}